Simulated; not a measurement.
{"formula": "Sc2Nb4Si3C3", "space_group": "C2/c", "property": "plasma frequency and Fermi velocity", "method": {"name": "r²SCAN", "program": "The DFT code and BoltzTraP2 26.3.1", "known_error": "In our tests on 28 metals, its plasma frequencies missed the measured ones by 13% in the median and were mostly too high, most of all in the magnets Fe and FeSn, at 1.7 and 2.6 times the measured."}, "notes": ["BoltzTraP2 interpolated the bands from 3383 irreducible k-points. The sums over the Fermi surface are at 300 K, without spin–orbit coupling. The plasma frequency is Drude's, unscreened. All electrons are taken to have one mean free path λ, which isn't calculated. Correlations that make electrons heavier are left out."], "structure": {"cell": {"a": 9.52, "b": 5.503, "c": 13.624, "beta": 103.82}, "sites": [["Sc", "8f", 0.0451, 0.0807, 0.8957], ["Nb", "8f", 0.1135, 0.4104, 0.0891], ["Nb", "8f", 0.2224, 0.4194, 0.4108], ["Si", "4e", 0, 0.5293, 0.25], ["Si", "8f", 0.1964, 0.1095, 0.2513], ["C", "4c", 0.25, 0.25, 0], ["C", "8f", 0.0847, 0.2537, 0.5001]], "relaxed_in": "r²SCAN", "starting_structure": "a calculated one from the Open Quantum Materials Database"}, "values": {"plasma_frequency_eV": 3.29, "rms_fermi_velocity_1e5_m_per_s": 4.08, "resistivity_times_mean_free_path_1e-16_ohm_m2": 20.1, "lowest_plasma_frequency_eV": 2.54, "highest_plasma_frequency_eV": 3.64, "resistivity_times_mean_free_path_along_best_axis_1e-16_ohm_m2": 17.4, "resistivity_times_mean_free_path_along_worst_axis_1e-16_ohm_m2": 28.0}, "ground_state": {"method": "r²SCAN", "program": "dft", "energy_above_hull_meV_per_atom": 111, "magnetic_order": "none"}, "notes_on_the_results": {"notes": ["The plasma frequency is 3.64 eV at 4° from a, 3.57 along b and 2.54 at 4° from the normal to the ab plane, with a root mean square of 3.29. On their own k-mesh, these sums have 0.36 states per eV and atom at the Fermi level.", "The resistivity times λ is 17.4 × 10⁻¹⁶ Ω m² at 3° from a, 17.9 along b and 28.0 at 3° from the normal to the ab plane, with a harmonic mean of 20.1."]}, "run_times": {"this_property": ["r²SCAN single point with band energies, 13 runs (24 atoms, 144 k-points): from 16 s (bands at 70 k-points) to 1.8 min (bands at 846 k-points) on 16 vCPUs, summing to 10 min.", "BoltzTraP2, band interpolation and Boltzmann transport, 4 runs (24 atoms): from 3 s (8 bands, 70 irreducible k-points) to 8 s (9 bands, 1,233 irreducible k-points) on 4 vCPUs (Intel Xeon), summing to 17 s.", "BoltzTraP2, band interpolation and Boltzmann transport (24 atoms, 9 bands, 3,383 irreducible k-points): 23 s on 32 vCPUs (AMD EPYC).", "Together these used 2.9 vCPU-hours."]}}